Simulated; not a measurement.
{"formula": "Cs2ZrBi2", "space_group": "Ibam", "property": "electric field gradients and quadrupole couplings", "method": {"name": "r²SCAN+rVV10", "program": "dft", "known_error": "In our tests on 74 crystals, 83 quadrupole couplings of various elements lay typically 10% from the measured ones, and within 25% four times in five, though small ones can be far off."}, "notes": ["The gradients are for atoms at rest. Vzz is the tensor's principal value of largest size. A coupling is the size of eQVzz/h, for the isotope's tabulated quadrupole moment Q (Stone, IAEA, INDC(NDS)-0833, 2021, and for Bi arXiv:2503.19488). The gradients are calculated with harder PAW data than usual, which can change the gradients at elements other than Bi by about a tenth.", "Spin–orbit coupling is left out, which can move the gradients at and beside Bi. In our tests it moved some heavy elements' by next to nothing, and Bi's in Bi₂Se₃ by over half.", "The remaining notes are on the crystal's structure and ground state.", "The ground state's two gaps alone don't show whether spin–orbit coupling has inverted the bands.", "Without spin–orbit coupling, the gap in r²SCAN+rVV10 of a compound of Pb, Bi or Po can be far wider than the real one, as it is in PbTe and Bi₂Te₃."], "structure": {"cell": {"a": 8.314, "b": 15.693, "c": 7.432}, "sites": [["Cs", "8j", 0.1517, 0.3493, 0], ["Zr", "4a", 0, 0, 0.25], ["Bi", "8j", 0.1839, 0.1016, 0]], "relaxed_in": "r²SCAN+rVV10", "starting_structure": "a calculated one from the Alexandria database"}, "values": {"sites": {"Cs": {"Vzz_1e21_V_per_m2": -3.2, "asymmetry": 0.74, "isotope": "133Cs", "quadrupole_coupling_size_MHz": 0.266, "highest_NQR_line_MHz": 0.054}, "Zr": {"Vzz_1e21_V_per_m2": -6.66, "asymmetry": 0.1, "isotope": "91Zr", "quadrupole_coupling_size_MHz": 28.3, "highest_NQR_line_MHz": 8.48}, "Bi": {"Vzz_1e21_V_per_m2": 36.2, "asymmetry": 0.22, "Vzz_axis": "at 89° to its shortest bond (to Zr)", "isotope": "209Bi", "quadrupole_coupling_size_MHz": 370, "highest_NQR_line_MHz": 61.4}}}, "ground_state": {"method": "r²SCAN+rVV10", "program": "dft", "energy_above_hull_meV_per_atom": 17, "magnetic_order": "none"}, "notes_on_the_results": {"notes": ["By Löwdin's projections, Bi's p orbital along the axis of Vzz holds 1.27 electrons, and the two across it 1.30 each on average. These counts move charge from anions to cations, so they compare only between sites with like neighbours, and to about 0.03 electron. In our tests an imbalance of under 0.2 electron followed the gradient poorly."]}, "run_times": {"this_property": ["r²SCAN+rVV10 single point with electric field gradients (10 atoms, 75 k-points, 800 eV cutoff): 2.8 min on 4 vCPUs (Intel Xeon).", "r²SCAN+rVV10 single point (10 atoms, 75 k-points): 74 s on 4 vCPUs (Intel Xeon).", "Together these used 16 vCPU-minutes."]}}